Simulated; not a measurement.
{"step": "SiCl(CH3)3* → Si(CH3)3* + Cl*", "face": "Cu(111)", "about": "Part of a network of reactions for the thermal atomic layer deposition of Cu on itself. The slab was cut from the crystal at rev-vdW-DF2's lattice (a = 3.608 Å), and is 6.2 Å thick, with its lowest 50% of atoms held. In rev-vdW-DF2's tests of this slab with Cl, CO and an adatom, a finer k-mesh than the energies' moved an energy of adsorption by up to 0.02 eV (1.4%), a wider cell (where the site was the same) by 0.03 eV (2.2%), and more held layers by 0.04 eV (3.0%), where the percentages are of those energies' mean size.", "method": "Plane-wave PAW DFT in our DFT code. rev-vdW-DF2 made the structures and vibrations, from starts that learned potentials proposed, and r²SCAN+rVV10, optB88-vdW and RPBE are single points on those structures. optB88-vdW is close kin to rev-vdW-DF2, so their agreement shows little, and RPBE has no dispersion, so it binds large fragments too weakly. A star marks what is adsorbed. Each fragment is alone in its cell on a clean face, where a film that grows is crowded and rough. Energies are electronic, with no zero-point energy unless they say so. The slab is Cu64, with its lowest 32 atoms held, in a cell of 0.90 nm² by 25 Å, with a dipole correction. Its k-mesh is 2×2 shifted for structures and 4×4 shifted for energies, which are extrapolated from a Gaussian smearing of 0.2 eV. Each energy had a search for lower electronic states. rev-vdW-DF2's also tested for a magnet, and the other methods have spin only where it found one. Wavenumbers are with the slab held still, so by the reduced mass the stretch of a bond to one of its atoms is too low, by up to about half where that atom is much the lighter. Reactants and products are each at their lowest found, and apart, from runs that aren't among those timed here. For a metal complex that any cycle doses, a whole silane, H2, O2, O3 and N2O, that is only among the forms in which it lands from the gas. Free molecules and solids were relaxed in rev-vdW-DF2 too, in cells and meshes of their own, and each method has one cutoff for them and the slab. Atoms count as bonded within 1.22 times the sum of their covalent radii plus 0.1 Å, and hollows of different stacking aren't told apart.", "search": "The learned potential PET-MAD began 18 scans and 40 guesses with the bonds half made, and refined the lowest, which it also tried at 24 other places. Another learned potential climbed from 32 copies of the lowest tops. DFT tried 3 of the lowest paths, and a lower one may exist. Moves between sites and conformers are taken to be faster than the step. One calculator jumped between all these structures, which is the likely cause of any warning on its trajectory's energy.", "known_errors": ["Against 15 barriers of small molecules on Ru, Rh, Ir and NiAl, derived from measurements (three are those of functionals that match molecular beams, one of them RPBE), the mean absolute error was 0.41 eV (46% of the mean size) in rev-vdW-DF2, 0.50 (55%) in r²SCAN+rVV10, 0.35 (39%) in optB88-vdW and 0.16 (18%) in RPBE. On average rev-vdW-DF2 put the 7 from the gas 0.56 eV (77%) too low, the 5 splittings on the surface 0.29 eV (31%) too low and the 3 recombinations 0.28 eV (22%) too high. In rev-vdW-DF2, 29 differences between them of over 0.2 eV (0.87 on average) were 58% off, and 86% had the right sign. So rev-vdW-DF2 missed our pass mark (0.2 eV and 25%, with differences under 50% off and 85% right in sign). RPBE met it. Trends between faces are barely tested. No measured case had a halogen, a precursor or a large ligand, or was on Mo or a silicide.", "A random 162 steps were searched again on PET-MAD alone, about three times as hard and from another seed. In rev-vdW-DF2 its top was over 0.1 eV lower (about 14% of a typical barrier) in 24, and that much higher in 11. Only 10 of the lower ones were converged saddles that lead to the products, and those were at most 0.5 eV lower.", "As a test of the program alone, VASP made r²SCAN+rVV10 single points on the same structures for 1099 steps of smaller fragments without spin. Its barriers differed from our DFT code's by a mean 0.004 eV (0.6% of their mean size), and by at most 0.03."], "outcome": "The top is a saddle that was converged on DFT's forces, with a negative curvature along its mode. DFT relaxations from its two sides gave the structures before and after it. Those could stop at 0.05 eV/Å, so either may be a shelf and no true minimum.", "top_above_the_reactants_eV": {"rev-vdW-DF2": 1.0, "r²SCAN+rVV10": 0.97, "optB88-vdW": 1.05, "RPBE": 1.39, "range": "0.42 eV, 38% of their mean size (0.08 eV without RPBE)"}, "top_above_the_free_molecule_eV": {"rev-vdW-DF2": 0.56, "r²SCAN+rVV10": 0.38, "optB88-vdW": 0.49, "RPBE": 1.72, "range": "1.34 eV, 170% of their mean size (0.18 eV without RPBE)", "signs": "agree"}, "reaction_energy_eV": {"rev-vdW-DF2": -0.13, "r²SCAN+rVV10": -0.44, "optB88-vdW": -0.04, "RPBE": 0.39, "range": "0.83 eV, 332% of their mean size (0.40 eV without RPBE)", "signs": "differ, but only by RPBE's"}, "rates": {"about": "By transition-state theory, at kT/h over the highest in free energy of the top and the two sides, with no tunnelling, diffusion or count of equivalent paths. Where two fragments meet, a constant is per site, and is to be multiplied by both coverages. The adsorbate's atoms vibrate harmonically on a rigid slab, with imaginary modes and those under 50 cm⁻¹ raised to that, which understates the entropy of what is loosely bound.", "°C": [200, 300, 400], "forward": {"rev-vdW-DF2_zero_point_change_to_the_top_eV": -0.02, "rev-vdW-DF2_prefactor_over_the_top_at_300_°C_per_s": "9.8e+11", "log10_rate_constant_per_s": {"rev-vdW-DF2": [1.5, 3.3, 4.6], "r²SCAN+rVV10": [1.8, 3.6, 4.9], "optB88-vdW": [1.0, 2.9, 4.3], "RPBE": [-2.6, -0.1, 1.7], "range": [4.4, 3.7, 3.2], "range_without_RPBE": [0.8, 0.7, 0.6]}}, "backward": {"rev-vdW-DF2_zero_point_change_to_the_top_eV": 0.0, "rev-vdW-DF2_prefactor_over_the_top_at_300_°C_per_s": "4.3e+12", "log10_rate_constant_per_s": {"rev-vdW-DF2": [0.5, 2.6, 4.1], "r²SCAN+rVV10": [-2.4, 0.2, 2.1], "optB88-vdW": [1.0, 3.0, 4.5], "RPBE": [1.9, 3.8, 5.1], "range": [4.3, 3.6, 3.0], "range_without_RPBE": [3.4, 2.8, 2.4]}}, "from_the_gas": {"about": "Of an ideal gas that is trapped at every collision, and then either leaves or takes this step, on 15 sites a nm².", "collisions_per_site_and_s_at_10_Pa": [7700.0, 7000.0, 6500.0], "log10_chance_per_collision": {"rev-vdW-DF2": [-10.0, -8.8, -7.9], "r²SCAN+rVV10": [-8.1, -7.2, -6.6], "optB88-vdW": [-9.2, -8.2, -7.4], "RPBE": [-22.3, -18.9, -16.6], "range": [14.2, 11.7, 10.0], "range_without_RPBE": [1.9, 1.6, 1.3]}}}, "in_rev-vdW-DF2": {"apart": {"SiCl(CH3)3*": "no bond to the slab", "Si(CH3)3*": "Si to 3 Cu", "Cl*": "Cl to 3 Cu"}, "along_the_path": {"before": {"eV_against_the_top_on_the_structures_mesh": -0.91, "parting_Si5–Cl14_Å": 2.12, "bonded": "no bond to the slab"}, "top": {"eV_against_the_top_on_the_structures_mesh": 0.0, "parting_Si5–Cl14_Å": 2.5, "bonded": "Cl to 2 Cu"}, "after": {"eV_against_the_top_on_the_structures_mesh": -1.15, "parting_Si5–Cl14_Å": 4.19, "bonded": "Si to 2 Cu; Cl to 3 Cu"}}, "at_the_top": {"bonds_to_the_slab_Å": {"Cl14–Cu(s)": [2.44, 2.47]}, "own_bonds_Å": {"C1–Si5": 1.87, "Si5–C6": 1.87, "Si5–C10": 1.89, "Si5–Cl14": 2.5}, "bader_charge_e": -0.11, "bader_charges_e": {"C1": -0.72, "Si5": 2.45, "C6": -0.72, "C10": -0.72, "Cl14": -0.58}, "work_function_eV": {"clean": 5.02, "with_it": 3.99}, "d_band_centre_of_the_bonded_atoms_when_clean_eV": -2.44, "largest_move_of_a_slab_atom_Å": 0.12, "wavenumbers_cm-1": "162i 18 31 37 68 102 126 135 142 173 197 225 234 264 269 586 644 672 687 718 759 810 836 848 1207 1232 1241 1369 1380 1392 1396 1401 1412 2867 2931 2934 2970 3000 3001 3007 3037 3038", "structure_Å": "C1 0.00 0.00 3.95; H2 -0.87 -0.50 4.39; H3 0.74 0.20 4.74; H4 0.46 -0.69 3.23; Si5 -0.44 1.61 3.11; C6 -1.67 2.73 3.98; H7 -2.08 3.47 3.27; H8 -1.15 3.28 4.78; H9 -2.52 2.17 4.41; C10 1.16 2.60 2.99; H11 1.04 3.57 2.50; H12 1.44 2.78 4.05; H13 1.97 2.05 2.50; Cl14 -2.38 0.43 2.05; Cu(s) -2.07 -0.87 0.01; Cu(s) -3.38 1.42 0.01"}}, "notes": ["SiCl(CH3)3* is taken as it lands from the gas, with no full bond from its Si to the slab. A form with one may be much lower, and may be the one in which it lands on another face.", "In RPBE the reactant lies above the free molecule at this structure, so that method's rates here mean little."], "run_times": ["a search for a fragment's poses with the learned potential PET-MAD (78 atoms): 723 s on 16 vCPUs (Intel Xeon).", "a search for a step's saddles with the learned potential PET-MAD (78 atoms): 828 s on 16 vCPUs (Intel Xeon).", "rev-vdW-DF2 search for a saddle and its ends in our DFT code, with the learned potential PET-MAD choosing the steps (78 atoms): 1,721 s on 16 vCPUs (Intel Xeon).", "rev-vdW-DF2 relaxation of a slab in our DFT code (64 atoms): 33 s on 16 vCPUs (AMD EPYC).", "rev-vdW-DF2 single point on a slab in our DFT code, with a search for lower electronic states, 3 runs (64 to 78 atoms): 22 to 436 s each on 16 vCPUs (AMD EPYC).", "r²SCAN+rVV10 single point on a slab in our DFT code, with a search for lower electronic states, 2 runs (64 to 78 atoms): 210 to 373 s each on 16 vCPUs (AMD EPYC, Intel Xeon).", "optB88-vdW single point on a slab in our DFT code, with a search for lower electronic states, 2 runs (64 to 78 atoms): 73 to 215 s each on 16 vCPUs (Intel Xeon).", "RPBE single point on a slab in our DFT code, with a search for lower electronic states, 2 runs (64 to 78 atoms): 50 to 130 s each on 16 vCPUs (AMD EPYC, Intel Xeon).", "searches for saddles and their ends with a learned potential, and not DFT (78 atoms): 17 s on one shared H100.", "rev-vdW-DF2 force constants of an adsorbate by finite differences in our DFT code, 3 runs (78 atoms): 498 to 920 s each on 16 vCPUs (AMD EPYC, Intel Xeon)."]}